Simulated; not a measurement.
{"step": "CF3C(O)O* → CF2C(O)O* + F*", "covered_by": "O*, 6 in the cell, or 5.8 a nm²", "face": "Ir(111)", "about": "Part of a network of reactions for the thermal atomic layer deposition of Ir on itself. The slab was cut from the crystal at rev-vdW-DF2's lattice (a = 3.859 Å), and is 11.1 Å thick, with its lowest 67% of atoms held. In rev-vdW-DF2's tests of this slab with Cl, CO and an adatom, a finer k-mesh than the energies' moved an energy of adsorption by up to 0.02 eV (1.0%), a wider cell (where the site was the same) by 0.05 eV (2.3%), and more held layers by 0.06 eV (2.9%), where the percentages are of those energies' mean size.", "method": "Plane-wave PAW DFT in our DFT code. rev-vdW-DF2 made the structures and vibrations, from starts that learned potentials proposed, and r²SCAN+rVV10, optB88-vdW and RPBE are single points on those structures. optB88-vdW is close kin to rev-vdW-DF2, so their agreement shows little. RPBE has no dispersion, so it binds large fragments too weakly, to the slab and to each other. A star marks what is adsorbed. Energies are electronic, with no zero-point energy unless they say so. PET-MAD ran with D3 dispersion. The slab is Ir96, with its lowest 64 atoms held, in a cell of 1.03 nm² by 30 Å, with a dipole correction. Its k-mesh is 2×2 shifted for structures and 3×3 shifted for energies, which are extrapolated from a Gaussian smearing of 0.2 eV. Each energy had a search for lower electronic states. rev-vdW-DF2's also tested for a magnet, and the other methods have spin only where it found one. In a bond or a structure the slab's atoms are marked (s) and the layer's (l), and z is from the slab's highest atom under the layer alone. Atoms count as bonded within 1.22 times the sum of their covalent radii plus 0.1 Å, and hollows of different stacking aren't told apart. Wavenumbers are with the slab held still, so by the reduced mass the stretch of a bond to one of its atoms is too low, by up to about half where that atom is much the lighter. The layer is held still too, so the stretch of a heavy atom's bond to one of its light atoms can be several times too low. The layer's copies are spectators, and whatever the equation names is added to them. Every structure has that same count, which stay whole on the slab but are arranged anew, and its energy is taken against the layer alone, as its own search arranged it, which needn't be the lowest way. What is added can squeeze the spectators into the rest of a small cell, which can cost more than on a wide face at this coverage. Only a metal atom that is added, bare or in a complex, may bond to spectators, and not if one of its ligands is their like. Any other bond to one counts as another species, and so as another step. Whether such a layer would form, or last at a process's temperature, isn't tested here. Each reactant and product is at its lowest found, in a cell of its own with the whole layer.", "the_layer_alone_in_rev-vdW-DF2": {"copies_by_their_bonds": {"O to 3 Ir": 6}}, "search": "The learned potential PET-MAD began 18 scans and 40 guesses with the bonds half made, tried tops in 80 further arrangements of the spectators, and refined the lowest. DFT tried 3 of its lowest paths, and a lower one may exist. Moves between sites, of the spectators too, are taken to be faster than the step.", "known_errors": ["Against 15 barriers of small molecules on Ru, Rh, Ir and NiAl, derived from measurements (three are those of functionals that match molecular beams, one of them RPBE), the mean absolute error was 0.41 eV (46% of the mean size) in rev-vdW-DF2, 0.50 (55%) in r²SCAN+rVV10, 0.35 (39%) in optB88-vdW and 0.16 (18%) in RPBE. On average rev-vdW-DF2 put the 7 from the gas 0.56 eV (77%) too low, the 5 splittings on the surface 0.29 eV (31%) too low and the 3 recombinations 0.28 eV (22%) too high. In rev-vdW-DF2, 29 differences between them of over 0.2 eV (0.87 on average) were 58% off, and 86% had the right sign. So rev-vdW-DF2 missed our pass mark (0.2 eV and 25%, with differences under 50% off and 85% right in sign). RPBE met it. Trends between faces are barely tested. No measured case had a halogen, a precursor or a large ligand, or was on Mo or a silicide.", "That check is of clean faces. Among spectators only two values were checked, water's binding among O on Ru and CO's barrier to burning among O on Rh (with 0.44 of a layer, against the measured 0.5), and the mean absolute error was 0.18 eV (20% of the mean size) in rev-vdW-DF2, 0.33 (37%) in r²SCAN+rVV10, 0.18 (21%) in optB88-vdW and 0.27 (30%) in RPBE. These are too few for a pass.", "A lower arrangement may exist. A fragment that is no step's reactant has seldom had such a start.", "Of 161 random states and tops on covered faces, a search twice as long from another seed found one lower by over 0.1 eV for 29 (18%), by 1.12 eV at most, and only a higher one for 25. It found one for 1 of the 2 that had none.", "In 14 random cases with no spin in the narrower cells, VASP's r²SCAN+rVV10 gave the saddles' heights over their two ends within 0.008 eV of this program's on average (1.0% of their mean size), and 0.04 eV at worst."], "outcome": "The top is a saddle that was converged on DFT's forces, with a negative curvature along its mode. DFT relaxations from its two sides gave the structures before and after it. Those could stop at 0.05 eV/Å, so either may be a shelf and no true minimum.", "top_above_the_reactants_eV": {"covered": {"rev-vdW-DF2": 2.16, "r²SCAN+rVV10": 2.22, "optB88-vdW": 2.11, "RPBE": 2.54, "range": "0.43 eV, 19% of their mean size (0.11 eV without RPBE)"}, "clean": {"rev-vdW-DF2": 1.44, "r²SCAN+rVV10": 1.49, "optB88-vdW": 1.39, "RPBE": 1.77}}, "top_above_the_products_eV": {"covered": {"rev-vdW-DF2": 1.52, "r²SCAN+rVV10": 1.73, "optB88-vdW": 1.47, "RPBE": 1.31, "range": "0.42 eV, 28% of their mean size (0.26 eV without RPBE)"}, "clean": {"rev-vdW-DF2": 0.96, "r²SCAN+rVV10": 1.17, "optB88-vdW": 0.94, "RPBE": 0.83}}, "reaction_energy_eV": {"covered": {"rev-vdW-DF2": 0.65, "r²SCAN+rVV10": 0.49, "optB88-vdW": 0.63, "RPBE": 1.23, "range": "0.74 eV, 99% of their mean size (0.16 eV without RPBE)", "signs": "agree"}, "clean": {"rev-vdW-DF2": 0.48, "r²SCAN+rVV10": 0.33, "optB88-vdW": 0.45, "RPBE": 0.95}}, "rise_of_the_top_from_the_clean_face_eV": {"rev-vdW-DF2": 0.77, "r²SCAN+rVV10": 0.78, "optB88-vdW": 0.76, "RPBE": 0.87, "range": "0.11 eV, 14% of their mean size (0.02 eV without RPBE)", "signs": "agree"}, "rates": {"about": "By transition-state theory, at kT/h over the highest in free energy of the top and the two sides, with no tunnelling, diffusion or count of equivalent paths. Where two fragments meet, a constant is per site, and is to be multiplied by both coverages. The adsorbate's atoms vibrate harmonically on a rigid slab, with imaginary modes and those under 50 cm⁻¹ raised to that, which understates the entropy of what is loosely bound. They leave out the layer's own vibrations and the entropy of its arrangements.", "°C": [200, 300, 400], "forward": {"rev-vdW-DF2_zero_point_change_to_the_top_eV": -0.09, "rev-vdW-DF2_prefactor_over_the_top_at_300_°C_per_s": "5.7e+12", "log10_rate_constant_per_s": {"rev-vdW-DF2": [-9.4, -5.5, -2.7], "r²SCAN+rVV10": [-10.0, -6.0, -3.1], "optB88-vdW": [-8.8, -4.9, -2.2], "RPBE": [-13.4, -8.8, -5.5], "range": [4.6, 3.9, 3.3], "range_without_RPBE": [1.2, 1.1, 0.9]}}, "backward": {"rev-vdW-DF2_zero_point_change_to_the_top_eV": -0.01, "rev-vdW-DF2_prefactor_over_the_top_at_300_°C_per_s": "1.9e+13", "log10_rate_constant_per_s": {"rev-vdW-DF2": [-2.9, 0.0, 2.0], "r²SCAN+rVV10": [-5.2, -1.9, 0.4], "optB88-vdW": [-2.4, 0.4, 2.3], "RPBE": [-0.6, 1.9, 3.6], "range": [4.6, 3.8, 3.2], "range_without_RPBE": [2.8, 2.3, 1.9]}}}, "in_rev-vdW-DF2": {"apart": {"CF3C(O)O*": "O to 1 Ir (×2)", "F*": "F to 1 Ir", "CF2C(O)O*": "O to 1 Ir (×2); C to 1 Ir"}, "along_the_path": {"before": {"eV_against_the_top_on_the_structures_mesh": -1.9, "parting_C4–F6_Å": 1.35, "bonded": "O to 1 Ir (×2)"}, "top": {"eV_against_the_top_on_the_structures_mesh": 0.0, "parting_C4–F6_Å": 2.06, "bonded": "O to 1 Ir (×2); F to 1 Ir"}, "after": {"eV_against_the_top_on_the_structures_mesh": -0.5, "parting_C4–F6_Å": 4.1, "bonded": "O to 1 Ir (×2); F to 1 Ir"}}, "at_the_top": {"bonds_to_the_slab_Å": {"O1–Ir(s)": [2.21], "O3–Ir(s)": [2.13], "F6–Ir(s)": [2.1]}, "own_bonds_Å": {"O1–C2": 1.27, "C2–O3": 1.28, "C2–C4": 1.48, "C4–F5": 1.29, "C4–F7": 1.29}, "bader_charge_e": -0.78, "bader_charges_e": {"O1": -1.04, "C2": 1.6, "O3": -1.05, "C4": 1.49, "F5": -0.6, "F6": -0.57, "F7": -0.6}, "work_function_eV": {"the_layer_alone": 6.13, "with_it": 5.66}, "wavenumbers_cm-1": "271i 61 79 95 138 143 204 212 228 258 337 412 441 557 630 668 827 1171 1294 1341 1458", "to_the_nearest_spectators_Å": ["O1–O(l) 2.78", "F6–O(l) 3.22", "F6–O(l) 3.52"], "structure_Å": "O1 0.00 0.00 2.06; C2 -0.58 -1.08 2.40; O3 -0.36 -2.26 1.96; C4 -1.76 -1.03 3.30; F5 -2.29 0.09 3.66; F6 -3.16 -1.79 2.00; F7 -1.96 -1.99 4.15; Ir(s) 0.66 0.16 -0.05; Ir(s) -0.62 -2.21 -0.15; Ir(s) -3.35 -2.12 -0.07; O(l) -2.01 1.74 1.22; O(l) -6.04 -0.57 1.22; O(l) -3.39 -5.22 1.24"}}, "run_times": ["a search for a fragment's layers with the learned potential PET-MAD (114 atoms): 1,346 s on 16 vCPUs (AMD EPYC).", "anneals by molecular dynamics, and relaxations with a learned potential, and not DFT (102 atoms): 136 s on one shared H100.", "relaxations with a learned potential, and not DFT (102 atoms): 1 s on one shared H100.", "rev-vdW-DF2 relaxation of a slab in our DFT code, 4 runs (102 atoms): 75 to 103 s each on 16 vCPUs (AMD EPYC).", "rev-vdW-DF2 single point on a slab in our DFT code, with a search for lower electronic states, 4 runs (102 to 109 atoms): 47 to 1,309 s each on 16 vCPUs (AMD EPYC, Intel Xeon).", "a search for a fragment's poses with the learned potential PET-MAD (103 atoms): 813 s on 16 vCPUs (AMD EPYC).", "a search for a step's saddles with the learned potential PET-MAD, 2 runs (103 to 109 atoms): 775 to 1,886 s each on 16 vCPUs (AMD EPYC, Intel Xeon).", "a search for a fragment's poses among spectators with the learned potential PET-MAD (109 atoms): 412 s on 16 vCPUs (Intel Xeon).", "rev-vdW-DF2 search for a saddle and its ends in our DFT code, with the learned potential PET-MAD choosing the steps (109 atoms): 2,006 s on 16 vCPUs (AMD EPYC).", "r²SCAN+rVV10 single point on a slab in our DFT code, with a search for lower electronic states, 2 runs (102 to 109 atoms): 536 to 885 s each on 16 vCPUs (Intel Xeon).", "optB88-vdW single point on a slab in our DFT code, with a search for lower electronic states, 2 runs (102 to 109 atoms): 97 to 289 s each on 16 vCPUs (AMD EPYC, Intel Xeon).", "RPBE single point on a slab in our DFT code, with a search for lower electronic states, 2 runs (102 to 109 atoms): 74 to 87 s each on 16 vCPUs (AMD EPYC).", "rev-vdW-DF2 force constants of an adsorbate by finite differences in our DFT code, 2 runs (109 atoms): 950 to 1,093 s each on 16 vCPUs (Intel Xeon)."]}